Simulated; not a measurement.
{"formula": "Y6In2Al", "space_group": "P-62m", "property": "a calculation that gave no result", "of": {"calculation": "magnetocrystalline anisotropy", "settings": {"functional": "r2SCAN", "self-consistent": false}}, "method": {"name": "magnetocrystalline anisotropy, for the crystal as relaxed in r²SCAN", "program": "dft"}, "notes": ["The remaining notes are on the crystal's structure and ground state.", "r²SCAN can give a metal moments that are too large, or that the real one lacks, and can choose the wrong order."], "structure": {"cell": {"a": 8.633, "c": 4.038}, "sites": [["Y", "3f", 0.259, 0, 0], ["Y", "3g", 0.6033, 0, 0.5], ["In", "2c", "1/3", "2/3", 0], ["Al", "1b", 0, 0, 0.5]], "relaxed_in": "r²SCAN", "starting_structure": "a calculated one from the Alexandria database"}, "ground_state": {"method": "r²SCAN", "program": "dft", "energy_above_hull_meV_per_atom": 8, "magnetic_order": "ferromagnetic"}, "notes_on_the_results": {"notes": ["The anisotropy is not settled, since the spins' response to spin–orbit coupling could not be solved."]}, "run_times": {"this_calculation": ["r²SCAN single point with force-theorem magnetic anisotropy, stopped by an error (9 atoms, 225 k-points, spin-polarised): 57 s on 16 vCPUs (AMD EPYC)."]}}